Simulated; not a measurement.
{"formula": "Cs2AuI4", "space_group": "P4/mmm", "property": "relaxed structure and formation energy", "method": {"name": "r²SCAN+rVV10", "program": "our DFT code", "known_error": "On compounds with a large volume per atom in our tests, it missed measured formation enthalpies by 0.06 eV per atom and volumes by 1.7% on average. Its competing phases and elements may have used any of our builds. Put on one zero, their energies agreed within 0.13 meV per atom in nine of ten, but about one magnetic run in fifty ended in another state."}, "notes": ["A learned potential took the relaxation's first steps, and DFT finished it. No distortion of lower symmetry was looked for, except any that an order of spins or orbitals brings, so the crystal may be unstable against one.", "The values with spin–orbit coupling rest on a further run, with no atom moved and the spins started along c. All the others leave it out. In our tests on six compounds, our DFT code and VASP differed by 0.01 eV per atom on average in the coupling's effect on the formation energy.", "The hull is built from a list of measured and predicted phases of these elements, in the same method. Most of those were relaxed by a learned potential and then loosely by DFT, which in a few left the potential's cell as it was.", "In our tests the cohesive energies of 22 transition metals missed by 0.4 eV per atom on average, and a compound carries its elements' errors in proportion.", "The formation energy is relative to bcc Cs, fcc Au and solid I₂.", "Our list of phases has no other structure of this formula, so none was compared.", "Its gap is called direct or indirect in the zone of the magnetic cell, which is twice as large as the crystal's primitive cell and folds its bands.", "r²SCAN+rVV10 can choose the wrong magnetic order, or give one to a crystal that really has none."], "caution": "Some of these results are doubtful; see the notes after them.", "structure": {"cell": {"a": 8.254, "c": 5.054}, "sites": [["Cs", "2e", 0, 0.5, 0.5], ["Au", "1a", 0, 0, 0], ["I", "4j", 0.2372, 0.2372, 0]], "relaxed_in": "r²SCAN+rVV10", "before_relaxation": {"source": "a calculated one from the Alexandria database", "space_group": "P4/mmm", "cell": {"a": 8.4, "c": 5.291}, "sites": [["Cs", "2e", 0, 0.5, 0.5], ["Au", "1a", 0, 0, 0], ["I", "4j", 0.2353, 0.2353, 0]]}}, "values": {"formation_energy_eV_per_atom": -1.016, "energy_above_hull_meV_per_atom": 85, "cohesive_energy_eV_per_atom": 2.61, "band_gap_eV": 0.31, "gap_is_direct": false, "least_direct_gap_eV": 0.45, "density_g_per_cm3": 4.68, "volume_Å3_per_atom": 49.19, "magnetic_order": "antiferromagnetic", "kind_of_order_is_decided_in_this_method": true, "net_moment_μB_per_formula_unit": 0.0, "formation_energy_with_spin_orbit_eV_per_atom": -1.0, "band_gap_with_spin_orbit_eV": 0.31, "dimensions_of_bonding": 3, "is_polar": false, "nearest_neighbours_Å": {"Au–I": 2.77, "Cs–I": 3.86}, "neighbours": {"Cs": "8 I at 3.86 Å [distorted CsI₈ cube]", "Au": "4 I at 2.77 Å [AuI₄ square]", "I": "1 Au at 2.77 Å and 4 Cs at 3.86 Å"}, "lowest_mixture_of_other_formulas": [{"formula": "CsAuI3", "space_group": "I4/mmm", "share_of_atoms": 0.714, "formation_energy_eV_per_atom": -0.82, "structure_is_from": "the Materials Project"}, {"formula": "CsI", "space_group": "Pm-3m", "share_of_atoms": 0.286, "formation_energy_eV_per_atom": -1.802, "structure_is_from": "the Materials Project"}], "energy_above_that_mixture_meV_per_atom": 85}, "notes_on_the_results": {"notes": ["The relaxed crystal is itself among the listed phases, one from Alexandria.", "Spin–orbit coupling changes the gap by at most a third, and on average narrows the direct gaps by under a third of the least one, so the bands are taken not to be inverted by it.", "In r²SCAN+rVV10, a gap as narrow as this crystal's is often half the real one, or less."]}, "run_times": {"relaxation_and_ground_state": ["The learned potential PET-MAD, first guess at the structure, which DFT may not use (7 atoms): 19 s on 4 vCPUs (AMD EPYC).", "Our DFT code, r²SCAN+rVV10 single point, 12 runs: from 8 s (7 atoms, 54 k-points, light settings) to 44 s (7 atoms, 54 k-points, spin-polarised, light settings) on 4 vCPUs, summing to 4.7 min.", "Our DFT code, r²SCAN+rVV10 relaxation, 4 runs (spin-polarised, 5 steps): from 53 s (7 atoms, 128 k-points) to 2.3 min (7 atoms, 250 k-points) on 4 vCPUs (Intel Xeon), summing to 5.6 min.", "Our DFT code, r²SCAN+rVV10 single point with band energies, 3 runs (14 atoms, spin-polarised): from 35 s (24 k-points, bands at 10 k-points) to 1.9 min (72 k-points, bands at 35 k-points) on 4 vCPUs (Intel Xeon), summing to 3.5 min.", "Our DFT code, r²SCAN+rVV10+SOC single point with band energies (14 atoms, 24 k-points, bands at 10 k-points): 18 min on 4 vCPUs (Intel Xeon 6975P-C).", "Our DFT code, r²SCAN+rVV10+SOC single point with band energies (14 atoms, 24 k-points, with a search for the band edges over many further k-points): 12 min on 16 vCPUs (AMD EPYC).", "Together these used 5.3 vCPU-hours."]}}